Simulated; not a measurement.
{"series": "Ions by the loss of X from NbX (X doubly bound), in the gas", "what_changes": "the ligand X", "about": "These values are gathered from the members' own records, and the series may have further members that aren't given here. A pair of members is compared in the methods that have both. The methods disagree on it if two put it in opposite orders, each by more than any stated margin, and it's otherwise too close to tell if one is within that margin. Signs are counted likewise. A percentage is null where the mean size is within the margin. Agreement between methods doesn't show that they're right.", "quantities": [{"quantity": "the threshold at 0 K of dissociative attachment, with the electron on what is lost, in eV", "methods_and_checks": ["A threshold is the least energy that an electron has to bring for the parts at rest, with no barrier or resonance calculated, and a negative one means that the step gives out energy. Single points in PySCF, in a triple-zeta basis with diffuse functions (quadruple zeta for CCSD(T)), on ωB97X-D3(BJ) structures, with a shared spin–orbit shift and, unless the value is vertical, zero-point energy. A member may never have been made. Each ion has the lowest form that any start reached. Other isomers weren't searched for, and may lie lower. Thresholds of attachment aren't checked against measurements."], "members": [{"member": "e⁻ + NbO → Nb + O⁻ (X = O)", "note": "ωB97M-V is 0.45 eV from CCSD(T) for this value, so the main value is unsure.", "ωB97M-V": 5.91, "PBE0-D3(BJ)": 5.96, "r²SCAN-D4": 6.04, "B2GP-PLYP-D3(BJ)": 6.42, "CCSD(T)": 6.36}, {"member": "e⁻ + NbS → Nb + S⁻ (X = S)", "note": "ωB97M-V is 0.41 eV from CCSD(T) for this value, so the main value is unsure.", "ωB97M-V": 3.05, "PBE0-D3(BJ)": 3.2, "r²SCAN-D4": 3.26, "B2GP-PLYP-D3(BJ)": 3.57, "CCSD(T)": 3.46}, {"member": "e⁻ + Nb(NtBu) → Nb + NtBu⁻ (X = NtBu, tert-butylimido)", "note": "ωB97M-V is 0.45 eV from CCSD(T) for this value, so the main value is unsure.", "ωB97M-V": 4.76, "PBE0-D3(BJ)": 4.89, "r²SCAN-D4": 4.8, "B2GP-PLYP-D3(BJ)": 5.35, "CCSD(T)": 5.21}], "agreement": {"margin": 0.05, "all methods": {"on_each_member's_sign": {"agree": 3, "disagree": 0}, "on_each_pair's_order": {"agree": 3, "disagree": 0}}, "PBE0-D3(BJ) against ωB97M-V": {"on_each_member's_sign": {"agree": 3, "disagree": 0}, "on_each_pair's_order": {"agree": 3, "disagree": 0}, "mean_difference": 0.11, "mean_absolute_difference_as_percent_of_the_mean_size": 2.4, "mean_absolute_difference_in_changes_between_members_as_percent_of_their_mean_size": 3.5}, "r²SCAN-D4 against ωB97M-V": {"on_each_member's_sign": {"agree": 3, "disagree": 0}, "on_each_pair's_order": {"agree": 3, "disagree": 0}, "mean_difference": 0.127, "mean_absolute_difference_as_percent_of_the_mean_size": 2.8, "mean_absolute_difference_in_changes_between_members_as_percent_of_their_mean_size": 5.9}, "B2GP-PLYP-D3(BJ) against ωB97M-V": {"on_each_member's_sign": {"agree": 3, "disagree": 0}, "on_each_pair's_order": {"agree": 3, "disagree": 0}, "mean_difference": 0.54, "mean_absolute_difference_as_percent_of_the_mean_size": 11.8, "mean_absolute_difference_in_changes_between_members_as_percent_of_their_mean_size": 2.8}, "CCSD(T) against ωB97M-V": {"on_each_member's_sign": {"agree": 3, "disagree": 0}, "on_each_pair's_order": {"agree": 3, "disagree": 0}, "mean_difference": 0.437, "mean_absolute_difference_as_percent_of_the_mean_size": 9.5, "mean_absolute_difference_in_changes_between_members_as_percent_of_their_mean_size": 1.4}}}, {"quantity": "the threshold at 0 K of dissociative ionisation, in eV", "methods_and_checks": ["A threshold is the least energy that an electron has to bring for the parts at rest, with no barrier or resonance calculated, and a negative one means that the step gives out energy. Single points in PySCF, in a triple-zeta basis with diffuse functions (quadruple zeta for CCSD(T)), on ωB97X-D3(BJ) structures, with a shared spin–orbit shift and, unless the value is vertical, zero-point energy. A member may never have been made. Each ion has the lowest form that any start reached. Other isomers weren't searched for, and may lie lower. The check that follows covers only the members that are marked as within it. On 16 measured thresholds of dissociative ionisation (of halomethanes, three hydrides and three carbonyls), ωB97M-V is off by a mean of 0.25 eV (2.1%), which passes the limit of 3% that was set beforehand, as do its trends."], "members": [{"member": "e⁻ + NbO → Nb⁺ + O + 2 e⁻ (X = O)", "note": "ωB97M-V is 0.55 eV from CCSD(T) for this value, so the main value is unsure. CCSD(T) is unsure, since its triples move it by 0.77 eV for this value. Its own record has more doubts.", "ωB97M-V": 13.96, "PBE0-D3(BJ)": 14.2, "r²SCAN-D4": 14.6, "B2GP-PLYP-D3(BJ)": 14.46, "CCSD(T)": 14.51}, {"member": "e⁻ + NbS → Nb⁺ + S + 2 e⁻ (X = S)", "note": "ωB97M-V is 0.48 eV from CCSD(T) for this value, so the main value is unsure. CCSD(T) is unsure, since its triples move it by 0.70 eV for this value. Its own record has more doubts.", "ωB97M-V": 11.76, "PBE0-D3(BJ)": 12.15, "r²SCAN-D4": 12.46, "B2GP-PLYP-D3(BJ)": 12.23, "CCSD(T)": 12.24}, {"member": "e⁻ + Nb(NtBu) → Nb⁺ + NtBu + 2 e⁻ (X = NtBu, tert-butylimido)", "note": "ωB97M-V is 0.67 eV from CCSD(T) for this value, so the main value is unsure. CCSD(T) is unsure, since its triples move it by 0.75 eV for this value. Its own record has more doubts.", "ωB97M-V": 11.63, "PBE0-D3(BJ)": 11.97, "r²SCAN-D4": 12.16, "B2GP-PLYP-D3(BJ)": 12.25, "CCSD(T)": 12.3}], "agreement": {"margin": 0.05, "all methods": {"on_each_member's_sign": {"agree": 3, "disagree": 0}, "on_each_pair's_order": {"agree": 2, "disagree": 1}}, "PBE0-D3(BJ) against ωB97M-V": {"on_each_member's_sign": {"agree": 3, "disagree": 0}, "on_each_pair's_order": {"agree": 3, "disagree": 0}, "mean_difference": 0.323, "mean_absolute_difference_as_percent_of_the_mean_size": 2.6, "mean_absolute_difference_in_changes_between_members_as_percent_of_their_mean_size": 6.4}, "r²SCAN-D4 against ωB97M-V": {"on_each_member's_sign": {"agree": 3, "disagree": 0}, "on_each_pair's_order": {"agree": 3, "disagree": 0}, "mean_difference": 0.623, "mean_absolute_difference_as_percent_of_the_mean_size": 5.0, "mean_absolute_difference_in_changes_between_members_as_percent_of_their_mean_size": 7.3}, "B2GP-PLYP-D3(BJ) against ωB97M-V": {"on_each_member's_sign": {"agree": 3, "disagree": 0}, "on_each_pair's_order": {"agree": 2, "disagree": 0, "too_close_to_tell": 1}, "mean_difference": 0.53, "mean_absolute_difference_as_percent_of_the_mean_size": 4.3, "mean_absolute_difference_in_changes_between_members_as_percent_of_their_mean_size": 6.4}, "CCSD(T) against ωB97M-V": {"on_each_member's_sign": {"agree": 3, "disagree": 0}, "on_each_pair's_order": {"agree": 2, "disagree": 1}, "mean_difference": 0.567, "mean_absolute_difference_as_percent_of_the_mean_size": 4.6, "mean_absolute_difference_in_changes_between_members_as_percent_of_their_mean_size": 8.2}}}, {"quantity": "the threshold at 0 K of dissociative attachment, with the electron on what remains, in eV", "methods_and_checks": ["A threshold is the least energy that an electron has to bring for the parts at rest, with no barrier or resonance calculated, and a negative one means that the step gives out energy. Single points in PySCF, in a triple-zeta basis with diffuse functions (quadruple zeta for CCSD(T)), on ωB97X-D3(BJ) structures, with a shared spin–orbit shift and, unless the value is vertical, zero-point energy. A member may never have been made. Each ion has the lowest form that any start reached. Other isomers weren't searched for, and may lie lower. Thresholds of attachment aren't checked against measurements."], "members": [{"member": "e⁻ + NbO → Nb⁻ + O (X = O)", "note": "One determinant may give only part of the spin–orbit lowering of the free Nb⁻, so thresholds that produce it may be too high.", "ωB97M-V": 6.67, "PBE0-D3(BJ)": 6.84, "r²SCAN-D4": 7.06, "B2GP-PLYP-D3(BJ)": 7.12, "CCSD(T)": 6.9}, {"member": "e⁻ + NbS → Nb⁻ + S (X = S)", "note": "One determinant may give only part of the spin–orbit lowering of the free Nb⁻, so thresholds that produce it may be too high.", "ωB97M-V": 4.47, "PBE0-D3(BJ)": 4.78, "r²SCAN-D4": 4.92, "B2GP-PLYP-D3(BJ)": 4.89, "CCSD(T)": 4.63}, {"member": "e⁻ + Nb(NtBu) → Nb⁻ + NtBu (X = NtBu, tert-butylimido)", "note": "One determinant may give only part of the spin–orbit lowering of the free Nb⁻, so thresholds that produce it may be too high.", "ωB97M-V": 4.34, "PBE0-D3(BJ)": 4.6, "r²SCAN-D4": 4.61, "B2GP-PLYP-D3(BJ)": 4.91, "CCSD(T)": 4.68}], "agreement": {"margin": 0.05, "all methods": {"on_each_member's_sign": {"agree": 3, "disagree": 0}, "on_each_pair's_order": {"agree": 2, "disagree": 0, "too_close_to_tell": 1}}, "PBE0-D3(BJ) against ωB97M-V": {"on_each_member's_sign": {"agree": 3, "disagree": 0}, "on_each_pair's_order": {"agree": 3, "disagree": 0}, "mean_difference": 0.247, "mean_absolute_difference_as_percent_of_the_mean_size": 4.8, "mean_absolute_difference_in_changes_between_members_as_percent_of_their_mean_size": 6.0}, "r²SCAN-D4 against ωB97M-V": {"on_each_member's_sign": {"agree": 3, "disagree": 0}, "on_each_pair's_order": {"agree": 3, "disagree": 0}, "mean_difference": 0.37, "mean_absolute_difference_as_percent_of_the_mean_size": 7.2, "mean_absolute_difference_in_changes_between_members_as_percent_of_their_mean_size": 7.7}, "B2GP-PLYP-D3(BJ) against ωB97M-V": {"on_each_member's_sign": {"agree": 3, "disagree": 0}, "on_each_pair's_order": {"agree": 2, "disagree": 0, "too_close_to_tell": 1}, "mean_difference": 0.48, "mean_absolute_difference_as_percent_of_the_mean_size": 9.3, "mean_absolute_difference_in_changes_between_members_as_percent_of_their_mean_size": 6.4}, "CCSD(T) against ωB97M-V": {"on_each_member's_sign": {"agree": 3, "disagree": 0}, "on_each_pair's_order": {"agree": 2, "disagree": 0, "too_close_to_tell": 1}, "mean_difference": 0.243, "mean_absolute_difference_as_percent_of_the_mean_size": 4.7, "mean_absolute_difference_in_changes_between_members_as_percent_of_their_mean_size": 7.7}}}]}